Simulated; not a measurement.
{"material": "amorphous Al₇₈Zr₂₂ oxide", "family": "amorphous high-κ oxides", "design": {"base": "Al", "second": "Zr", "second_percent": 22, "third": null, "third_percent": 0, "fourth": null, "fourth_percent": 0, "nitrogen": 0}, "nominal_atomic_percent": {"Al": 29.89, "O": 61.69, "Zr": 8.43}, "method": "One cell of this glass, which learned potentials quenched from the melt and DFT then relaxed. One cell's values scatter about the glass's. Springs kept the hot anions from pairing. So fast a quench leaves more disorder than a real glass has, and the composition may really crystallise or unmix. VASP then calculated the cells in r²SCAN+rVV10 at one k-point, without spin. A cell counts as relaxed if no force is over 0.15 eV/Å. A learned potential proposes how the ions follow a strain or a field, and directions in which it slides are pinned. That can leave one cell's modulus a fifth too high. The moduli are Voigt's averages, an upper bound. Neighbours are counted within 1.32 times the cation's usual distance to its three nearest anions, and their means are over the cations. The mean bond length averages each kind of bond's median. The formation energy is from the elements' crystals and molecules, whose runs had their own cutoff and k-meshes, with no correction. The electrons' responses are plain r²SCAN's. The spectrum is of independent electrons on a finer mesh, with the empty bands raised by HSE06's shift. Tauc's line is fitted where α is 30,000 to 200,000 per cm, and no gap is given where it ends well below the cells' lowest transitions. The index is at 633 nm, from ε∞ in a finite field, with that spectrum's dispersion.", "check_against_measurements": {"summary": "Against measurements on dense films and bulk glasses of oxides and oxynitrides, this method's mean error, and its root-mean-square error in a change, were: density 1% low and 5% (45 cases); Young's modulus 18% low and 21% (29 cases); index 1% high and 3% (34 cases); dielectric constant κ 3% low and 37% (76 cases); Tauc gap 13% low and 23% (31 cases, and 1 with no value). Over amorphous materials of all sorts, they were 1% high and 2% for 50 bond lengths, and 1% high and 13% for 53 coordination numbers. No formation energy or thermal conductivity was compared.", "properties": {"density": {"bar": "met", "least_change_taken_as_resolved": "12%"}, "Young's modulus": {"bar": "missed, with an error in a change of 21% (23% among films), against a bar of 11% and 64% for predicting no change", "least_change_taken_as_resolved": "26%"}, "refractive index": {"bar": "missed, with an error in a change of 4.1% among films, against a bar of 3.5% and 19% for predicting no change", "least_change_taken_as_resolved": "7%"}, "dielectric constant κ": {"bar": "missed, with an error in a change of 37% (45% among films), against a bar of 15% and 90% for predicting no change", "least_change_taken_as_resolved": "57%"}, "Tauc gap": {"bar": "missed, with an error in a change of 23%, against a bar of 9% and 39% for predicting no change", "least_change_taken_as_resolved": "26%"}, "mean bond length": {"bar": "missed, with an error in a change of 2.7% among films, against a bar of 2% and 22% for predicting no change", "least_change_taken_as_resolved": "4%"}, "mean coordination number": {"bar": "missed, with an error in a change of 13% (15% among films), against a bar of 10% and 69% for predicting no change", "least_change_taken_as_resolved": "17%"}}}, "atoms_in_the_cell": {"Al": 30, "O": 63, "Zr": 9}, "density_g_per_cm3": 3.85, "youngs_modulus_gpa": 165.372, "mean_coordination": 5.0, "mean_bond_length_angstrom": 1.897, "formation_energy_ev_per_atom": -3.353, "static_dielectric_constant": 11.833, "refractive_index": 1.821, "tauc_gap_ev": 5.659, "bulk_modulus_gpa": 124.779, "shear_modulus_gpa": 64.643, "electronic_dielectric_constant": 3.248, "hse06_gap_between_levels_at_gamma_ev": 5.691, "failures": [], "structure_from_the_learned_potential": {"cubic_cell_side_angstrom": 10.44, "positions_angstrom": {"Al": [[0.96, 6.925, 10.247], [2.401, 2.101, 7.793], [7.729, 9.451, 2.408], [5.132, 2.587, 6.09], [6.766, 7.471, 5.212], [3.014, 3.558, 2.382], [0.951, 5.647, 7.582], [9.18, 7.01, 1.271], [4.444, 1.345, 9.821], [2.469, 8.642, 2.326], [7.844, 9.821, 7.664], [5.63, 3.537, 1.429], [6.889, 5.869, 10.157], [8.607, 3.944, 1.261], [4.883, 5.833, 6.813], [0.245, 8.6, 7.702], [7.364, 3.312, 3.955], [5.091, 3.913, 8.823], [9.414, 5.249, 5.221], [2.455, 9.732, 9.509], [9.144, 4.382, 8.624], [10.374, 0.349, 2.677], [7.77, 2.138, 8.943], [0.523, 5.166, 2.701], [1.62, 1.754, 0.313], [6.229, 9.046, 10.102], [1.902, 4.03, 9.593], [4.745, 0.354, 1.971], [2.437, 7.811, 5.659], [8.197, 6.72, 7.29]], "O": [[2.913, 0.626, 0.165], [10.269, 6.174, 3.976], [9.842, 7.952, 10.37], [5.922, 7.307, 10.276], [7.19, 3.384, 2.183], [2.828, 2.543, 3.783], [1.186, 1.414, 6.549], [3.474, 0.579, 8.255], [1.209, 2.336, 9.17], [7.865, 4.672, 4.807], [0.456, 1.027, 4.183], [5.892, 7.027, 3.813], [7.667, 9.087, 0.595], [8.886, 8.384, 7.8], [0.498, 0.711, 1.036], [3.608, 3.007, 9.212], [5.523, 3.948, 7.108], [6.009, 2.172, 9.154], [1.74, 6.118, 6.034], [8.833, 0.285, 1.861], [5.849, 4.47, 10.388], [9.626, 5.547, 7.028], [8.405, 1.957, 4.387], [8.567, 7.854, 2.62], [8.413, 0.476, 6.454], [4.667, 2.08, 1.374], [0.376, 6.323, 1.409], [3.282, 10.221, 2.822], [7.906, 5.707, 8.758], [3.36, 2.425, 6.191], [8.732, 2.935, 7.601], [8.512, 7.193, 5.493], [6.326, 9.362, 8.392], [0.705, 9.143, 2.848], [5.909, 2.474, 4.513], [4.052, 7.492, 6.446], [3.734, 8.619, 8.874], [0.157, 3.823, 5.304], [8.116, 5.663, 0.957], [4.508, 5.669, 8.567], [6.385, 9.104, 5.787], [1.983, 4.132, 7.551], [5.56, 0.89, 6.432], [2.065, 8.379, 0.366], [2.167, 4.905, 3.28], [4.115, 5.141, 5.252], [0.7, 8.538, 5.983], [1.078, 7.219, 8.416], [6.201, 10.309, 2.936], [5.21, 10.289, 0.305], [2.037, 3.323, 0.954], [8.384, 0.479, 9.063], [8.538, 3.303, 10.057], [2.384, 5.693, 10.182], [6.497, 6.575, 6.719], [2.636, 7.65, 3.895], [0.267, 4.931, 9.25], [3.074, 9.674, 5.739], [8.484, 9.664, 4.136], [3.864, 7.441, 1.716], [0.744, 9.838, 8.871], [4.501, 4.545, 2.302], [9.955, 3.833, 2.283]], "Zr": [[4.164, 6.303, 3.403], [3.861, 7.02, 10.101], [9.526, 9.968, 10.435], [4.633, 9.463, 7.079], [9.893, 8.189, 4.27], [9.773, 2.012, 5.917], [6.945, 0.503, 4.88], [2.298, 4.199, 5.393], [2.362, 0.873, 4.806]]}}, "structure_relaxed_by_dft": {"cubic_cell_side_angstrom": 10.44, "positions_angstrom": {"Al": [[0.951, 6.944, 10.25], [2.413, 2.11, 7.794], [7.719, 9.411, 2.432], [5.132, 2.589, 6.071], [6.812, 7.501, 5.239], [3.02, 3.575, 2.385], [0.949, 5.656, 7.59], [9.17, 7.009, 1.271], [4.434, 1.345, 9.843], [2.466, 8.642, 2.324], [7.747, 9.75, 7.544], [5.635, 3.532, 1.431], [6.881, 5.86, 10.151], [8.614, 3.931, 1.245], [4.899, 5.832, 6.81], [0.219, 8.614, 7.707], [7.38, 3.315, 3.935], [5.094, 3.902, 8.817], [9.419, 5.262, 5.214], [2.427, 9.741, 9.516], [9.15, 4.359, 8.619], [10.372, 0.351, 2.662], [7.758, 2.107, 8.917], [0.532, 5.16, 2.692], [1.592, 1.772, 0.308], [6.224, 9.039, 10.13], [1.907, 4.04, 9.581], [4.745, 0.348, 1.989], [2.445, 7.826, 5.669], [8.213, 6.693, 7.3]], "O": [[2.883, 0.64, 0.165], [10.301, 6.172, 3.977], [9.83, 7.959, 10.377], [5.91, 7.297, 10.273], [7.201, 3.369, 2.167], [2.845, 2.547, 3.778], [1.203, 1.419, 6.544], [3.478, 0.583, 8.258], [1.206, 2.351, 9.157], [7.878, 4.688, 4.762], [0.454, 1.018, 4.178], [5.877, 7.153, 3.85], [7.654, 9.051, 0.626], [8.865, 8.366, 7.788], [0.449, 0.746, 1.016], [3.601, 3.012, 9.2], [5.53, 3.942, 7.101], [5.992, 2.158, 9.148], [1.746, 6.139, 6.049], [8.815, 0.25, 1.874], [5.846, 4.458, 10.386], [9.63, 5.52, 7.031], [8.414, 1.961, 4.375], [8.573, 7.823, 2.647], [8.433, 0.496, 6.455], [4.684, 2.067, 1.362], [0.372, 6.321, 1.403], [3.279, 10.22, 2.832], [7.906, 5.682, 8.76], [3.363, 2.439, 6.189], [8.73, 2.926, 7.592], [8.55, 7.16, 5.496], [6.28, 9.363, 8.432], [0.71, 9.149, 2.832], [5.924, 2.486, 4.5], [4.079, 7.508, 6.44], [3.675, 8.615, 8.851], [0.165, 3.831, 5.301], [8.115, 5.653, 0.95], [4.521, 5.67, 8.564], [6.563, 9.122, 5.956], [1.994, 4.148, 7.547], [5.546, 0.88, 6.394], [2.06, 8.389, 0.374], [2.175, 4.915, 3.278], [4.121, 5.155, 5.255], [0.708, 8.558, 5.995], [1.046, 7.23, 8.422], [6.195, 10.285, 2.962], [5.176, 10.26, 0.326], [2.051, 3.337, 0.948], [8.331, 0.436, 9.028], [8.534, 3.276, 10.045], [2.379, 5.708, 10.164], [6.518, 6.561, 6.711], [2.632, 7.651, 3.9], [0.267, 4.924, 9.246], [3.083, 9.675, 5.735], [8.484, 9.644, 4.152], [3.857, 7.438, 1.719], [0.722, 9.847, 8.878], [4.519, 4.55, 2.315], [9.957, 3.831, 2.278]], "Zr": [[4.185, 6.329, 3.417], [3.853, 7.03, 10.09], [9.479, 9.98, 10.417], [4.618, 9.475, 7.11], [9.917, 8.184, 4.268], [9.787, 1.998, 5.915], [6.972, 0.521, 4.868], [2.296, 4.212, 5.399], [2.366, 0.876, 4.801]]}}, "run_times": ["melt and quench on the learned potential PET-MAD-S 1.6, 3 runs (99 atoms): 5,628 to 5,799 s each on 4 vCPUs (Intel Xeon).", "r²SCAN+rVV10 relaxation in VASP, 6 runs (99 to 102 atoms): 320 to 523 s each on 16 vCPUs (AMD EPYC).", "r²SCAN response to a field in VASP, 4 runs (99 to 102 atoms): 550 to 1,236 s each on 16 vCPUs (AMD EPYC, Intel Xeon).", "r²SCAN+rVV10 force constants in VASP, 4 runs (99 to 102 atoms): 390 to 1,020 s each on 16 vCPUs (AMD EPYC, Intel Xeon).", "r²SCAN+rVV10 elastic constants in VASP, 6 runs (99 to 102 atoms): 519 to 881 s each on 16 vCPUs (AMD EPYC, Intel Xeon).", "HSE06 levels in VASP, 4 runs (99 to 102 atoms): 122 to 187 s each on 16 vCPUs (AMD EPYC).", "r²SCAN optical spectrum in VASP, 4 runs (99 to 102 atoms): 349 to 625 s each on 16 vCPUs (AMD EPYC).", "melt and quench on the learned potential PET-MAD-S 1.6 (with VASP's single points, to correct its pressure), 3 runs (102 atoms): 7,954 to 7,985 s each on 4 vCPUs (AMD EPYC)."]}